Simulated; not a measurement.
{"property": "hyperfine couplings of a paramagnetic defect, as ESR and ENDOR would see them", "host": "crystalline InGaZnO₄, with Ga and Zn ordered in rows", "formula": "InGaZnO4", "defect": "an interstitial N", "symbol": "N_i", "charge": 1, "spin_S": "1", "method": "Every coupling is calculated by DFT, and not measured, in the plane-wave PAW program VASP 6.6.1 (a patched build), with the tensors as in Szász, Hornos, Marsman and Gali (Phys. Rev. B 88, 075202). Each is under its method's name: the screened hybrid HSE06; DD-PBE0, an unscreened hybrid with a share of 1/ε∞ = 0.247 of exact exchange (with ε∞ from r²SCAN in our DFT code); the meta-GGA r²SCAN; or the GGA PBEsol. With less exact exchange a trapped carrier tends to spread further. The cell has 168 sites, on r²SCAN's lattice from our DFT code, with the Γ point alone, a cutoff of 405 eV and the PAW files Ga_d_GW, In_d, N, O and Zn_GW. The starting structure and the spin came from an earlier search over sites, shapes and spins, in r²SCAN and HSE06 in our DFT code. HSE06 relaxed it at that spin, aiming at forces under 0.05 eV/Å. Each method was then made self-consistent at that one structure and spin, from HSE06's orbitals. The contact term includes VASP's perturbative term for the core's polarisation at N and O, which VASP finds with a GGA's potential in every method. It leaves out the frozen core's polarisation at Ga and In. The calculation is scalar-relativistic, with no spin–orbit coupling, and so has no g shift and no orbital term. It has no vibrations either. Nuclear spins, moments and abundances are from EasySpin's table, after Stone (IAEA INDC(NDS)-0658 and 0650).", "lab_check": "For nuclei other than transition-metal guests' own, the method passed its check against 73 measured couplings of 45 centres: HSE06's median error in a coupling's size was 7%, with 65 within 30%. DD-PBE0's was 7%, r²SCAN's 10% and PBEsol's 19%. HSE06's median error in 16 measured quadrupole couplings' sizes was 8%, and 58 of 71 centres had the point group of their source's model. Signs weren't checked, and many of the measured values were read from abstracts or from others' tables. Another 8 measured centres have no finished calculation.", "known_error": "In tests in HSE06 on a few centres, the largest coupling of the atom with the most spin changed by up to 7% in a cell twice as large (5 centres, in SiC, AlN, Si₃N₄ and HfO₂), by up to 3% with a higher cutoff and finer grids (9 centres), and by under 1% when relaxed further (10). In the first two of those tests, weaker couplings changed by up to 11% and 6%. All of those were at the Γ point. For five more centres in smaller cells of InGaZnO₄, In₂O₃ and ZnO, three of them at a mean-value point, the higher cutoff and finer grids changed none by over 4%. In narrower gaps the spin reaches further, and the errors are larger: for Se⁺ in Si, in PBEsol, 512 sites on a mesh changed the nearest Si's coupling by about 20%, and a weaker one by over a factor of two. Each PAW file was tested on a few small radicals or free ions, against all-electron X2C in PySCF in the same functional, with the coupling's operator by our own code. Each isotope below has VASP's error in a for the worst test with s-like spin, and for the worst with pure p or d spin, whose a comes from polarisation alone, where there was such a test. Those errors are percentages of the all-electron HSE06 value, and a positive one lies on the side away from zero. With p or d spin, much of r²SCAN's and PBEsol's difference from HSE06 in a is this error in the core's treatment, so b and the atoms' spins compare the functionals more fairly. The field gradients weren't tested in that way. Quadrupole couplings of B, Zn, Ga, Ge and In may be somewhat off. Searching 47 defects again, with three times the random moves, found a state that was over 0.1 eV lower at 5 of their 154 stable charges (3%), all in oxides.", "definitions": "Couplings are for H = S·A·I, with the state's whole spin S, and include the sign of the isotope's magnetic moment. The isotropic part a is the contact term. The axial part b is half of the dipolar principal value of largest size, so an axial tensor has a + 2b along its axis and a − b across it. At g = 2, 28.0 MHz splits a line by 1 mT. Vzz is the electric field gradient's principal value of largest size, and η is |Vxx − Vyy|/|Vzz|. In the methods other than HSE06, b and Vzz are from the principal values whose axes lie nearest to HSE06's. An atom's spin is the net spin, in electrons, of all the space that is nearer to it than to any other atom, so a vacancy's is shared among its neighbours. The parts by angular momentum are those within its PAW sphere, which misses much of a diffuse orbital and can take in some of a neighbour's. Places are in Å from the defect's middle. They and the axes are in the Cartesian frame of the primitive cell below. A small v is a vacancy.", "notes": ["In the search this charge was never the lowest, at any Fermi level in the gap, so it would be seen only out of equilibrium, as after light or irradiation."], "structure_in_HSE06": {"in_words": "One N lies 0.56 Å from a 4-fold site of O, with 1 O at 1.24 Å and 2 In at 2.26 Å. Of the host's other atoms, these have drawn apart: O–In from 2.21 to 3.01 Å.", "atoms_as_element_x_y_z_spin": ["N 0.00 0.00 0.00 1.19", "O -1.00 -0.57 0.47 0.55", "In 1.33 -1.27 -1.31 0.03", "In -0.43 1.79 -1.31 0.03", "Ga -0.53 -0.31 2.51 0.01", "O 1.25 0.72 -2.23 0.04", "O 1.07 -1.23 2.29 0.01", "O -0.53 1.54 2.30 0.01", "O 1.14 2.60 -0.06 0.03", "O 2.82 -0.31 -0.07 0.03", "In -2.29 -1.33 -1.29 0.01", "O -2.07 0.66 -2.04 0.02", "O -0.47 -2.13 -2.04 0.02"]}, "spin_on_all_atoms_by_element": {"HSE06": {"Ga": 0.01, "In": 0.07, "N": 1.2, "O": 0.73, "Zn": 0.0}, "DD-PBE0": {"Ga": 0.01, "In": 0.07, "N": 1.2, "O": 0.73, "Zn": 0.0}, "r²SCAN": {"Ga": 0.01, "In": 0.07, "N": 1.17, "O": 0.75, "Zn": 0.0}, "PBEsol": {"Ga": 0.01, "In": 0.08, "N": 1.09, "O": 0.81, "Zn": 0.01}}, "isotopes": {"¹⁴N": {"I": "1", "γ/2π_MHz/T": 3.078, "Q_barn": 0.02044, "natural_abundance_percent": 99.632, "tests_on_radicals": {"with s-like spin": {"all_electron_a_in_HSE06_MHz": 127, "VASP's_error_percent": {"HSE06": 2, "r²SCAN": 13, "PBEsol": 5}}, "with pure p spin": {"all_electron_a_in_HSE06_MHz": 26.2, "VASP's_error_percent": {"HSE06": 6, "r²SCAN": 67, "PBEsol": 22}}, "VASP's_error_in_b_in_HSE06_percent": 3}}, "¹¹⁵In": {"I": "9/2", "γ/2π_MHz/T": 9.386, "Q_barn": 0.77, "natural_abundance_percent": 95.71, "tests_on_radicals": {"with s-like spin": {"all_electron_a_in_HSE06_MHz": 3007, "VASP's_error_percent": {"HSE06": -3, "r²SCAN": 0, "PBEsol": 1}}, "with pure p spin": {"all_electron_a_in_HSE06_MHz": -489, "VASP's_error_percent": {"HSE06": -3, "r²SCAN": 2, "PBEsol": -2}}, "VASP's_error_in_b_in_HSE06_percent": 0}}, "¹⁷O": {"I": "5/2", "γ/2π_MHz/T": -5.774, "Q_barn": -0.0256, "natural_abundance_percent": 0.038, "tests_on_radicals": {"with s-like spin": {"all_electron_a_in_HSE06_MHz": -275, "VASP's_error_percent": {"HSE06": 3, "r²SCAN": 15, "PBEsol": 6}}, "with pure p spin": {"all_electron_a_in_HSE06_MHz": -58.8, "VASP's_error_percent": {"HSE06": 5, "r²SCAN": 69, "PBEsol": 19}}, "VASP's_error_in_b_in_HSE06_percent": 2}}, "⁶⁹Ga": {"I": "3/2", "γ/2π_MHz/T": 10.248, "Q_barn": 0.171, "natural_abundance_percent": 60.108, "tests_on_radicals": {"with s-like spin": {"all_electron_a_in_HSE06_MHz": 1783, "VASP's_error_percent": {"HSE06": -1, "r²SCAN": -3, "PBEsol": 0}}, "with pure p spin": {"all_electron_a_in_HSE06_MHz": -310, "VASP's_error_percent": {"HSE06": 22, "r²SCAN": 31, "PBEsol": 5}}, "VASP's_error_in_b_in_HSE06_percent": -2}}}, "about_the_shells": "No symmetry was imposed on the runs. The approximate point group has those of the crystal's operations that keep the nearby atoms within 0.07 Å (0.2 Å in a flexible network, if its bonds match), and the main spins and their couplings within 15%, in HSE06 or on a mesh if one was run. Spins and tensors are averaged over it, since the supercell and its k-point often have less symmetry than the defect. Where they split like nuclei by more than that, the group found is too low. A shell is the nuclei of one element that lie about as far from the defect's middle and whose principal values match within about 5% of the largest, by symmetry or by chance. Its values are their mean, and its place, neighbours and axis are those of one of them. Only the defect's own atoms, those with the most spin and the most strongly coupled are given, and none that lies nearly as close to the defect's image in the next cell. The values are for one frozen structure, whose spin can be gathered on fewer atoms than ESR finds. A real centre that hops or tunnels between like distortions shows their average, and one on another of the host's sites may differ.", "approximate_point_group": "Cs", "shells": [{"nucleus": "¹⁴N", "count": 1, "role": "the defect's own and the one with the most spin in HSE06", "place_Å": "0.00 0.00 0.00", "neighbours": "1 O at 1.24 Å and 2 In at 2.26 Å", "spin_on_each_atom": {"HSE06": 1.195, "DD-PBE0": 1.195, "r²SCAN": 1.169, "PBEsol": 1.091}, "spin_in_its_sphere_in_HSE06": {"s": 0.029, "p": 0.812}, "isotropic_a_MHz": {"HSE06": 21.0, "DD-PBE0": 20.6, "r²SCAN": 36.6, "PBEsol": 14.8}, "core's_part_of_a_in_HSE06_MHz": -32.9, "axial_b_MHz": {"HSE06": -17.3, "DD-PBE0": -17.3, "r²SCAN": -17.2, "PBEsol": -15.2}, "principal_values_in_HSE06_MHz": [43.8, 32.6, -13.6], "axis_of_b_in_HSE06": "0.78 0.45 -0.43", "quadrupole_coupling_eQVzz/h_MHz": {"HSE06": 1.55, "DD-PBE0": 1.55, "r²SCAN": 1.78, "PBEsol": 1.71}, "η_in_HSE06": 0.14}, {"nucleus": "¹¹⁵In", "count": 2, "place_Å": "1.33 -1.27 -1.31", "from_the_nearest_atom_with_the_most_spin_Å": 2.26, "neighbours": "5 O at 2.09 to 2.26 Å and 1 N at 2.26 Å", "spin_on_each_atom": {"HSE06": 0.029, "DD-PBE0": 0.029, "r²SCAN": 0.028, "PBEsol": 0.035}, "spin_in_its_sphere_in_HSE06": {"s": 0.004, "p": 0.013, "d": 0.017}, "isotropic_a_MHz": {"HSE06": 51.6, "DD-PBE0": 51.6, "r²SCAN": 55.0, "PBEsol": 110}, "axial_b_MHz": {"HSE06": 12.7, "DD-PBE0": 12.8, "r²SCAN": 12.0, "PBEsol": 12.7}, "principal_values_in_HSE06_MHz": [77.0, 39.6, 38.0], "axis_of_b_in_HSE06": "0.63 -0.47 -0.62", "quadrupole_coupling_eQVzz/h_MHz": {"HSE06": 180, "DD-PBE0": 179, "r²SCAN": 171, "PBEsol": 172}, "η_in_HSE06": 0.5}, {"nucleus": "¹⁷O", "count": 1, "place_Å": "-1.00 -0.57 0.47", "from_the_nearest_atom_with_the_most_spin_Å": 1.24, "neighbours": "1 N at 1.24 Å, 1 Ga at 2.11 Å and 1 In at 2.31 Å", "spin_on_each_atom": {"HSE06": 0.548, "DD-PBE0": 0.548, "r²SCAN": 0.537, "PBEsol": 0.533}, "spin_in_its_sphere_in_HSE06": {"s": 0.008, "p": 0.44}, "isotropic_a_MHz": {"HSE06": -24.0, "DD-PBE0": -23.5, "r²SCAN": -36.1, "PBEsol": -8.73}, "core's_part_of_a_in_HSE06_MHz": 41.0, "axial_b_MHz": {"HSE06": 25.5, "DD-PBE0": 25.5, "r²SCAN": 24.9, "PBEsol": 23.6}, "principal_values_in_HSE06_MHz": [-62.5, -36.5, 27.1], "axis_of_b_in_HSE06": "0.79 0.45 -0.42", "quadrupole_coupling_eQVzz/h_MHz": {"HSE06": -6.72, "DD-PBE0": -6.73, "r²SCAN": -6.78, "PBEsol": -6.32}, "η_in_HSE06": 0.29}, {"nucleus": "¹¹⁵In", "count": 1, "place_Å": "-2.29 -1.33 -1.29", "from_the_nearest_atom_with_the_most_spin_Å": 2.95, "neighbours": "6 O at 2.10 to 2.31 Å", "spin_on_each_atom": {"HSE06": 0.007, "DD-PBE0": 0.007, "r²SCAN": 0.008, "PBEsol": 0.01}, "spin_in_its_sphere_in_HSE06": {"s": 0.002, "p": 0.004, "d": 0.004}, "isotropic_a_MHz": {"HSE06": 20.9, "DD-PBE0": 21.0, "r²SCAN": 26.9, "PBEsol": 31.1}, "axial_b_MHz": {"HSE06": 3.6, "DD-PBE0": 3.62, "r²SCAN": 3.7, "PBEsol": 4.35}, "principal_values_in_HSE06_MHz": [28.1, 17.5, 17.1], "axis_of_b_in_HSE06": "0.54 0.31 0.79", "quadrupole_coupling_eQVzz/h_MHz": {"HSE06": 207, "DD-PBE0": 207, "r²SCAN": 196, "PBEsol": 196}, "η_in_HSE06": 0.2}, {"nucleus": "⁶⁹Ga", "count": 1, "place_Å": "-0.53 -0.31 2.51", "from_the_nearest_atom_with_the_most_spin_Å": 2.59, "neighbours": "5 O at 1.87 to 2.11 Å", "spin_on_each_atom": {"HSE06": 0.007, "DD-PBE0": 0.008, "r²SCAN": 0.008, "PBEsol": 0.012}, "spin_in_its_sphere_in_HSE06": {"s": 0.002, "p": 0.001, "d": 0.004}, "isotropic_a_MHz": {"HSE06": 16.7, "DD-PBE0": 17.0, "r²SCAN": 22.4, "PBEsol": 28.3}, "axial_b_MHz": {"HSE06": 2.13, "DD-PBE0": 2.15, "r²SCAN": 2.28, "PBEsol": 2.64}, "principal_values_in_HSE06_MHz": [21.0, 14.9, 14.3], "axis_of_b_in_HSE06": "0.16 0.09 0.98", "quadrupole_coupling_eQVzz/h_MHz": {"HSE06": 13.3, "DD-PBE0": 13.4, "r²SCAN": 12.5, "PBEsol": 11.3}, "η_in_HSE06": 0.17}, {"nucleus": "¹⁷O", "count": 1, "place_Å": "1.25 0.72 -2.23", "from_the_nearest_atom_with_the_most_spin_Å": 2.66, "neighbours": "1 Ga at 1.93 Å and 3 In at 2.19 to 2.23 Å", "spin_on_each_atom": {"HSE06": 0.035, "DD-PBE0": 0.035, "r²SCAN": 0.039, "PBEsol": 0.047}, "spin_in_its_sphere_in_HSE06": {"s": 0.002, "p": 0.031}, "isotropic_a_MHz": {"HSE06": -5.92, "DD-PBE0": -5.9, "r²SCAN": -6.63, "PBEsol": -6.54}, "core's_part_of_a_in_HSE06_MHz": 2.54, "axial_b_MHz": {"HSE06": 1.67, "DD-PBE0": 1.67, "r²SCAN": 1.81, "PBEsol": 1.97}, "principal_values_in_HSE06_MHz": [-9.08, -6.11, -2.57], "quadrupole_coupling_eQVzz/h_MHz": {"HSE06": 1.07, "DD-PBE0": 1.07, "r²SCAN": 0.98, "PBEsol": 1.04}, "η_in_HSE06": 0.35}, {"nucleus": "¹⁷O", "count": 2, "place_Å": "2.82 -0.31 -0.07", "from_the_nearest_atom_with_the_most_spin_Å": 2.84, "neighbours": "1 Zn at 2.00 Å and 3 In at 2.14 to 2.17 Å", "spin_on_each_atom": {"HSE06": 0.026, "DD-PBE0": 0.026, "r²SCAN": 0.03, "PBEsol": 0.035}, "spin_in_its_sphere_in_HSE06": {"s": 0.001, "p": 0.022}, "isotropic_a_MHz": {"HSE06": -3.8, "DD-PBE0": -3.78, "r²SCAN": -4.28, "PBEsol": -3.44}, "core's_part_of_a_in_HSE06_MHz": 1.82, "axial_b_MHz": {"HSE06": -2.0, "DD-PBE0": -2.0, "r²SCAN": -2.26, "PBEsol": -2.46}, "principal_values_in_HSE06_MHz": [-7.81, -2.25, -1.35], "axis_of_b_in_HSE06": "0.95 0.28 0.14", "quadrupole_coupling_eQVzz/h_MHz": {"HSE06": 0.92, "DD-PBE0": 0.92, "r²SCAN": 0.89, "PBEsol": 0.85}, "η_in_HSE06": 0.82}, {"nucleus": "¹⁷O", "count": 1, "place_Å": "-2.16 -1.24 2.56", "from_the_nearest_atom_with_the_most_spin_Å": 3.57, "neighbours": "2 Ga at 1.87 to 2.06 Å and 2 Zn at 1.98 to 1.99 Å", "spin_on_each_atom": {"HSE06": 0.015, "DD-PBE0": 0.015, "r²SCAN": 0.018, "PBEsol": 0.023}, "spin_in_its_sphere_in_HSE06": {"s": 0.001, "p": 0.013}, "isotropic_a_MHz": {"HSE06": -3.27, "DD-PBE0": -3.26, "r²SCAN": -3.99, "PBEsol": -4.2}, "core's_part_of_a_in_HSE06_MHz": 1.07, "axial_b_MHz": {"HSE06": -1.26, "DD-PBE0": -1.26, "r²SCAN": -1.43, "PBEsol": -1.68}, "principal_values_in_HSE06_MHz": [-5.79, -2.33, -1.68], "axis_of_b_in_HSE06": "0.68 0.39 -0.62", "quadrupole_coupling_eQVzz/h_MHz": {"HSE06": -2.56, "DD-PBE0": -2.56, "r²SCAN": -2.47, "PBEsol": -2.38}, "η_in_HSE06": 0.51}], "zero_field_splitting": {"about": "It's for H = D(Sz² − S(S+1)/3) + E(Sx² − Sy²), and has only the electrons' magnetic dipole interaction, in one spin-polarised determinant. That leaves out spin–orbit coupling, which matters beside heavier atoms, or where two spins share one atom or a diatomic. It isn't corrected for spin contamination, which can change it by tens of per cent. A D or an E under about 150 MHz can be wholly the supercell's, and where E is near D/3, D's sign means little. Unless symmetry makes it zero, a small E beside a large D is rough, and is given only as a bound. It missed its check against 8 measured centres in diamond, SiC and h-BN: HSE06's median error in D's size was 42%, with 6 too large, and PBEsol's was 23%.", "D_MHz": {"HSE06": 33737, "DD-PBE0": 33730, "r²SCAN": 33519, "PBEsol": 26892}, "size_of_E_MHz": {"HSE06": "under 320", "DD-PBE0": "under 320", "r²SCAN": "under 390", "PBEsol": "under 280"}, "axis_in_HSE06": "0.78 0.45 -0.43"}, "agreement_between_methods": {"about": "Each is against HSE06. The overlap is 1 − Σ|s − s′|/Σ(|s| + |s′|) over all atoms, and is 1 where their spins are the same. The counts and the mean are over the shells above that have a principal value of 5 MHz or more in HSE06, and the mean is of the changes' sizes, in the principal value whose axis lies nearest to that of HSE06's largest. DD-PBE0 has nearly HSE06's share of exact exchange in this host, so their agreement is little test.", "DD-PBE0": {"overlap_of_the_atoms'_spins": 1.0, "shells_with_the_same_sign_of_a": "8 of 8", "same_strongest_shell": true, "mean_change_in_the_largest_principal_value_percent": 1}, "r²SCAN": {"overlap_of_the_atoms'_spins": 0.98, "shells_with_the_same_sign_of_a": "8 of 8", "same_strongest_shell": true, "mean_change_in_the_largest_principal_value_percent": 19}, "PBEsol": {"overlap_of_the_atoms'_spins": 0.94, "shells_with_the_same_sign_of_a": "8 of 8", "same_strongest_shell": true, "mean_change_in_the_largest_principal_value_percent": 35}}, "host_crystal": {"space_group": "P2/m", "primitive_cell_Å": ["6.6346 0.0248 0.0275", "-1.6479 2.8543 0.0000", "1.6985 0.9806 8.6074"], "supercell_matrix": [[-2, -3, 1], [0, 3, -1], [-1, -3, -1]], "nearest_image_Å": 13.2}, "run_times": ["a rough start in PBEsol or PBEsol+U, an HSE06 relaxation, and the couplings in HSE06 and then in the three other methods, in VASP (169 atoms): 8,481 s on 32 vCPUs (Intel Xeon)."]}